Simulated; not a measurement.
{"guest": "Ta", "face": "NiAl(110)", "about": "Ta in place of Ni, from the face inwards. That bears on whether it gathers at the face of a growing film of NiAl, or is buried in it. The face was cut from the crystal with a = 2.88 Å, with Al and Ni outermost.", "method": "Plane-wave PAW DFT in VASP 6.6.1, with its usual datasets at 450 eV. rev-vdW-DF2 made the structures, from the proposals of the learned potential PET-MAD. RPBE, BEEF-vdW and r²SCAN+rVV10 are single points on those, with all lengths scaled to each one's own lattice. The face is an ideal one, in a small cell with no other defect, and energies are electronic unless they say otherwise. The slab is Al36Ni36, 10.3 Å thick with its lowest 24 atoms held, in a cell of 0.70 nm² by 23.7 Å. Its k-mesh is 3×3 for structures and 4×4 shifted for energies, which are extrapolated from a Gaussian smearing of 0.2 eV, and have a dipole correction. The slab's runs have no spin, and each state was tested for a magnet from one start in rev-vdW-DF2. Against rev-vdW-DF2's, lengths are +1.3% in RPBE, +0.7% in BEEF-vdW, -0.7% in r²SCAN+rVV10. The guest is counted from solid Ta, and the atom that it replaces from ferromagnetic solid Ni, which needn't be in equilibrium with this compound.", "search": "One Ni atom was replaced in each of 3 of its planes. At each site, PET-MAD relaxed 32 starts up to 1.5 Å off the site, and DFT the lowest one or two that stayed within 2.4 Å of it and left the other atoms on theirs. Any structure in which whole planes of the film had slid was set aside, even if lower, since these values are for the unfaulted film. The guest may be lower between the atoms, on top of the face, or where a neighbour has filled the site, none of which is sought here, and nor is any barrier.", "known_errors": ["Our check against measurements, mostly quoted ones, had only lone atoms in pure metals, with no halogen and only two on a lattice site. It added the interstitials' zero-point energies. For the deepest H's energy against the enthalpy of solution in the bulk, in 14 cases (H), rev-vdW-DF2 was off by a mean 0.11 eV (24% of their mean size), and by 21% in the changes between them, which met our mark. The first figure is 42% in RPBE, 52% in BEEF-vdW and 23% in r²SCAN+rVV10. For the face's state against the deepest, beside the enthalpy of segregation, in 15 cases (C, S, Si and H), rev-vdW-DF2 was off by a mean 0.29 eV (23% of their mean size), and by 56% in the changes between them, which missed our mark. The first figure is 25% in RPBE, 25% in BEEF-vdW and 30% in r²SCAN+rVV10. Those on a lattice site were off by 0.70 eV (50%) and 0.75 eV (79%), against measurements that we had marked beforehand as weak.", "In random samples, the differences between a case's states and tops moved by a mean 0.01 eV (1% of their mean size) and at most 0.10 eV, in 174 cases, with two more k-points each way in rev-vdW-DF2. Lone atoms' formation energies then moved by a mean 0.01 eV (1% of their mean size) and at most 0.14 eV, in 171 cases. The Bader charges' grid wasn't tested.", "Our DFT code, a second code with its own datasets, differed on the energies between states and tops by a mean 0.02 eV (1% of their mean size) and at most 0.14 eV, in 122 cases, and in r²SCAN+rVV10 by a mean 0.02 eV (1% of their mean size) and at most 0.15 eV, in 122 cases. It didn't repeat the formation energies.", "On lattice sites, a larger slab moved those differences in rev-vdW-DF2 by a mean 0.11 eV (13% of their mean size) and at most 0.53 eV, in 18 cases, and the formation energies by a mean 0.09 eV (5% of their mean size) and at most 0.59 eV, in 20 cases.", "Between the atoms, a larger slab moved those differences in rev-vdW-DF2 by a mean 0.08 eV (4% of their mean size) and at most 0.37 eV, in 9 cases, and the formation energies by a mean 0.05 eV (4% of their mean size) and at most 0.20 eV, in 9 cases.", "With three times the starts, on the same potential, 1 of 119 states and 1 of 15 tops were new or over 0.05 eV lower."], "sites": [{"site_under_the_outermost_atoms_Å": 0.2, "the_guest_lies": "in the site", "formation_energy_eV": {"rev-vdW-DF2": 2.12, "RPBE": 1.99, "BEEF-vdW": 2.1, "r²SCAN+rVV10": 2.12, "range": "0.13 eV, 6% of their mean size", "signs": "agree"}, "energy_over_that_at_4.2_Å_eV": {"rev-vdW-DF2": -0.49, "RPBE": -0.46, "BEEF-vdW": -0.42, "r²SCAN+rVV10": -0.69, "range": "0.27 eV, 52% of their mean size", "signs": "agree"}, "in_rev-vdW-DF2": {"move_off_the_site_Å": 0.34, "height_over_the_clean_face's_outermost_atoms_Å": 0.14, "nearest_neighbours_Å": {"Al": [2.64, 2.64, 2.67, 2.67, 2.71, 2.71], "Ni": [2.82, 2.82, 2.99, 2.99]}, "bader_charge_e": -0.58, "largest_move_of_a_film_atom_Å": 0.19, "it_and_its_neighbours_Å": "Ta 0.00 0.00 0.14; Al -1.50 -2.18 0.10; Al 1.50 2.18 0.10; Al 2.57 -0.71 0.09; Al -2.57 0.71 0.09; Al -0.49 1.37 -2.15; Al 0.48 -1.37 -2.15; Ni 0.95 -2.64 -0.14; Ni -0.95 2.64 -0.14; Ni 1.90 0.67 -2.08; Ni -1.90 -0.67 -2.08"}}, {"site_under_the_outermost_atoms_Å": 2.1, "the_guest_lies": "in the site", "formation_energy_eV": {"rev-vdW-DF2": 2.4, "RPBE": 2.32, "BEEF-vdW": 2.38, "r²SCAN+rVV10": 2.57, "range": "0.25 eV, 10% of their mean size", "signs": "agree"}, "energy_over_that_at_4.2_Å_eV": {"rev-vdW-DF2": -0.21, "RPBE": -0.13, "BEEF-vdW": -0.14, "r²SCAN+rVV10": -0.25, "range": "0.12 eV, 66% of their mean size", "signs": "agree"}, "in_rev-vdW-DF2": {"move_off_the_site_Å": 0.35, "height_over_the_clean_face's_outermost_atoms_Å": -1.79, "nearest_neighbours_Å": {"Ni": [2.53, 2.53, 2.89, 2.89, 3.07, 3.07], "Al": [2.65, 2.65, 2.67, 2.67, 2.73, 2.73, 2.78, 2.78]}, "bader_charge_e": -0.29, "largest_move_of_a_film_atom_Å": 0.44, "it_and_its_neighbours_Å": "Ta 0.00 0.00 -1.79; Ni -1.83 -0.67 -0.18; Ni 1.84 0.67 -0.18; Al -1.48 -2.17 -2.16; Al 1.48 2.16 -2.16; Al -2.54 0.73 -2.14; Al 2.54 -0.73 -2.13; Al 0.57 -1.53 0.40; Al -0.56 1.53 0.40; Al 0.48 -1.38 -4.15; Al -0.48 1.38 -4.16; Ni -0.97 2.71 -2.10; Ni 0.97 -2.71 -2.10; Ni 1.90 0.66 -4.11; Ni -1.90 -0.66 -4.11"}}, {"site_under_the_outermost_atoms_Å": 4.2, "the_guest_lies": "in the site", "formation_energy_eV": {"rev-vdW-DF2": 2.61, "RPBE": 2.45, "BEEF-vdW": 2.53, "r²SCAN+rVV10": 2.82, "range": "0.37 eV, 14% of their mean size", "signs": "agree"}, "in_rev-vdW-DF2": {"move_off_the_site_Å": 0.12, "height_over_the_clean_face's_outermost_atoms_Å": -4.04, "nearest_neighbours_Å": {"Al": [2.61, 2.61, 2.63, 2.63, 2.64, 2.64, 2.66, 2.66], "Ni": [2.79, 2.79, 2.9, 2.9, 2.92, 2.92]}, "bader_charge_e": -1.11, "largest_move_of_a_film_atom_Å": 0.26, "it_and_its_neighbours_Å": "Ta 0.00 0.00 -4.04; Al -1.48 -2.15 -4.13; Al 1.48 2.15 -4.13; Al -2.52 0.72 -4.15; Al 2.52 -0.72 -4.14; Al 0.50 -1.43 -1.88; Al -0.50 1.43 -1.88; Al -0.50 1.42 -6.24; Al 0.50 -1.42 -6.24; Ni -1.89 -0.66 -2.11; Ni 1.90 0.66 -2.10; Ni -0.97 2.73 -4.07; Ni 0.98 -2.73 -4.07; Ni 1.90 0.67 -6.16; Ni -1.90 -0.67 -6.16"}}], "run_times": ["rev-vdW-DF2 single points on a crystal at several volumes in VASP, 3 runs (1 to 2 atoms): 356 to 398 s each on 16 vCPUs (AMD EPYC).", "RPBE single points on a crystal at several volumes in VASP, 3 runs (1 to 2 atoms): 25 to 41 s each on 16 vCPUs (AMD EPYC).", "BEEF-vdW single points on a crystal at several volumes in VASP, 3 runs (1 to 2 atoms): 380 to 386 s each on 16 vCPUs (AMD EPYC).", "r²SCAN+rVV10 single points on a crystal at several volumes in VASP, 3 runs (1 to 2 atoms): 86 to 106 s each on 16 vCPUs (AMD EPYC).", "a search with the learned potential PET-MAD, 4 runs (72 atoms): 53 to 72 s each on 16 vCPUs (AMD EPYC).", "rev-vdW-DF2 relaxation of a slab in VASP, with the learned potential PET-MAD choosing the steps, 5 runs (72 atoms): 699 to 862 s each on 16 vCPUs (AMD EPYC).", "rev-vdW-DF2 single point on a slab in VASP, with Bader's charges by critic2, 4 runs (72 atoms): 410 to 928 s each on 16 vCPUs (AMD EPYC, Intel Xeon).", "RPBE, BEEF-vdW and r²SCAN+rVV10 single points on a slab in VASP, 4 runs (72 atoms): 2,386 to 3,934 s each on 16 vCPUs (AMD EPYC).", "rev-vdW-DF2 test for spin in VASP, 4 runs (72 atoms): 1,270 to 2,107 s each on 16 vCPUs (AMD EPYC, Intel Xeon)."]}